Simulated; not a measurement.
{"fragment": "HF", "formula": "HF", "covered_by": "F*, 12 in the cell, or 12.3 a nm²", "face": "CsCl-type RuSi(110)", "about": "Part of a network of reactions for the thermal atomic layer deposition of RuSi on itself. The slab was cut from the crystal at rev-vdW-DF2's lattice (a = 2.931 Å), and is 6.3 Å thick, with its lowest 50% of atoms held and Ru and Si outermost. In rev-vdW-DF2 it had the lowest surface energy of 8 endings of 5 low-index faces that aren't polar, each in its smallest cell, at chemical potentials midway between those of the film's equilibria with its two neighbouring solids. In rev-vdW-DF2's tests of this slab with Cl, CO and an adatom, a finer k-mesh than the energies' moved an energy of adsorption by up to 0.03 eV (1.5%), a wider cell (where the site was the same) by 0.02 eV (1.1%), and more held layers by 0.04 eV (2.2%), where the percentages are of those energies' mean size. The film is taken to be this form of the crystal, though it may grow in another, or be amorphous.", "method": "Plane-wave PAW DFT in our DFT code. rev-vdW-DF2 made the structures and vibrations, from starts that learned potentials proposed, and r²SCAN+rVV10, optB88-vdW and RPBE are single points on those structures. optB88-vdW is close kin to rev-vdW-DF2, so their agreement shows little. RPBE has no dispersion, so it binds large fragments too weakly, to the slab and to each other. A star marks what is adsorbed. Energies are electronic, with no zero-point energy unless they say so. PET-MAD ran with D3 dispersion. The slab is Ru32Si32, with its lowest 32 atoms held, in a cell of 0.97 nm² by 22.5 Å, with a dipole correction. Its k-mesh is 2×2 shifted for structures and 3×3 for energies, which are extrapolated from a Gaussian smearing of 0.2 eV. Each energy had a search for lower electronic states. rev-vdW-DF2's also tested for a magnet, and the other methods have spin only where it found one. In a bond or a structure the slab's atoms are marked (s) and the layer's (l), and z is from the slab's highest atom under the layer alone. Atoms count as bonded within 1.22 times the sum of their covalent radii plus 0.1 Å, and hollows of different stacking aren't told apart. Wavenumbers are with the slab held still, so by the reduced mass the stretch of a bond to one of its atoms is too low, by up to about half where that atom is much the lighter. The layer is held still too, so the stretch of a heavy atom's bond to one of its light atoms can be several times too low. The layer's copies are spectators, and whatever the equation names is added to them. Every structure has that same count, which stay whole on the slab but are arranged anew, and its energy is taken against the layer alone, as its own search arranged it, which needn't be the lowest way. What is added can squeeze the spectators into the rest of a small cell, which can cost more than on a wide face at this coverage. Only a metal atom that is added, bare or in a complex, may bond to spectators, and not if one of its ligands is their like. Any other bond to one counts as another species, and so as another step. Whether such a layer would form, or last at a process's temperature, isn't tested here.", "the_layer_alone_in_rev-vdW-DF2": {"copies_by_their_bonds": {"F to 1 Si": 10, "F to 1 Ru and 1 Si": 2}, "it_rebuilds_the_face": "It moves atoms of the slab by up to about 1.7 Å."}, "known_errors": ["Against 9 binding energies of H, O and small molecules on Ru, Rh and Ir, derived from measurements, the mean absolute error was 0.33 eV (29% of the mean size) in rev-vdW-DF2, 0.49 (43%) in r²SCAN+rVV10, 0.33 (29%) in optB88-vdW and 0.29 (25%) in RPBE. In rev-vdW-DF2, all of them were too strong. RPBE's error is mostly that of NH₃ and two alkanes, which it binds too weakly or not at all. In rev-vdW-DF2, 7 differences between them of over 0.2 eV (0.61 on average) were 25% off, and 100% had the right sign. So rev-vdW-DF2 missed our pass mark (0.2 eV and 25%, with differences under 50% off and 85% right in sign). Trends between faces are barely tested. No measured case had a halogen, a precursor or a large ligand, or was on Mo or a compound.", "That check is of clean faces. Among spectators only two values were checked, water's binding among O on Ru and CO's barrier to burning among O on Rh (with 0.44 of a layer, against the measured 0.5), and the mean absolute error was 0.18 eV (20% of the mean size) in rev-vdW-DF2, 0.33 (37%) in r²SCAN+rVV10, 0.18 (21%) in optB88-vdW and 0.27 (30%) in RPBE. These are too few for a pass.", "A lower arrangement may exist. A fragment that is no step's reactant has seldom had such a start.", "Of 161 random states and tops on covered faces, a search twice as long from another seed found one lower by over 0.1 eV for 29 (18%), by 1.12 eV at most, and only a higher one for 25. It found one for 1 of the 2 that had none.", "In 14 random cases with no spin in the narrower cells, VASP's r²SCAN+rVV10 gave the saddles' heights over their two ends within 0.008 eV of this program's on average (1.0% of their mean size), and 0.04 eV at worst."], "search": "The learned potential PET-MAD relaxed 128 starts, and then 128 changes to the lowest. Some were set aside, as it bonded to a spectator (26 starts); one of the slab's atoms left its site (5 starts); a spectator rose out of contact with the slab (2 starts); it broke up (1 start). Another learned potential relaxed the lowest again. DFT relaxed 4 of the proposed structures.", "reaction": "HF(g) → HF*", "its_energy_eV": {"covered": {"rev-vdW-DF2": -0.24, "r²SCAN+rVV10": -0.43, "optB88-vdW": -0.28, "RPBE": 0.25, "range": "0.68 eV, 227% of their mean size (0.19 eV without RPBE)", "signs": "differ, but only by RPBE's"}, "clean": {"rev-vdW-DF2": -0.18, "r²SCAN+rVV10": -0.21, "optB88-vdW": -0.2, "RPBE": -0.05}}, "rise_from_the_clean_face_eV": {"rev-vdW-DF2": -0.06, "r²SCAN+rVV10": -0.23, "optB88-vdW": -0.08, "RPBE": 0.3, "range": "0.53 eV, 316% of their mean size (0.17 eV without RPBE)", "signs": "differ, but only by RPBE's"}, "in_rev-vdW-DF2": {"bonded": "no bond to the slab", "bonded_on_the_clean_face": "no bond to the slab", "bonds_to_the_slab_Å": "none, and the nearest contact is 2.58 Å", "own_bonds_Å": {"F1–H2": 0.95}, "bader_charge_e": 0.02, "bader_charges_e": {"F1": -0.7, "H2": 0.72}, "work_function_eV": {"the_layer_alone": 7.16, "with_it": 6.92}, "wavenumbers_cm-1": "110 165 216 461 686 3576", "to_the_nearest_spectators_Å": ["H2–F(l) 1.76", "F1–F(l) 2.47", "F1–F(l) 2.60"], "structure_Å": "F1 0.00 0.00 1.06; H2 -0.87 0.04 1.44; F(l) -2.58 -0.11 1.06; F(l) 0.56 -2.12 -0.07; F(l) -0.85 2.46 1.09"}, "notes_on_the_results": {"doubts": ["HF*, with the layer, moves an atom of the slab by about 2.22 Å, so it doesn't simply lie on the face as that was cut."]}, "run_times": ["a search for a fragment's layers with the learned potential PET-MAD (84 atoms): 1,757 s on 16 vCPUs (AMD EPYC).", "anneals by molecular dynamics, and relaxations with a learned potential, and not DFT (76 atoms): 115 s on one shared H100.", "relaxations with a learned potential, and not DFT, 2 runs (76 to 78 atoms): 1 to 3 s each on one shared H100.", "rev-vdW-DF2 relaxation of a slab in our DFT code, 9 runs (76 to 78 atoms): 64 to 130 s each on 16 vCPUs (AMD EPYC, Intel Xeon).", "rev-vdW-DF2 single point on a slab in our DFT code, with a search for lower electronic states, 5 runs (76 to 78 atoms): 27 to 521 s each on 16 vCPUs (AMD EPYC, Intel Xeon).", "a search for a fragment's poses with the learned potential PET-MAD (66 atoms): 82 s on 16 vCPUs (AMD EPYC).", "a search for a fragment's poses among spectators with the learned potential PET-MAD (78 atoms): 816 s on 16 vCPUs (Intel Xeon).", "r²SCAN+rVV10 single point on a slab in our DFT code, with a search for lower electronic states, 3 runs (76 to 78 atoms): 138 to 255 s each on 16 vCPUs (AMD EPYC, Intel Xeon).", "optB88-vdW single point on a slab in our DFT code, with a search for lower electronic states, 3 runs (76 to 78 atoms): 28 to 39 s each on 16 vCPUs (AMD EPYC).", "RPBE single point on a slab in our DFT code, with a search for lower electronic states, 3 runs (76 to 78 atoms): 30 to 63 s each on 16 vCPUs (AMD EPYC, Intel Xeon).", "rev-vdW-DF2 force constants of an adsorbate by finite differences in our DFT code (78 atoms): 154 s on 16 vCPUs (Intel Xeon)."]}